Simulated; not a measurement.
{"material": "amorphous Si₇₅Y₁₇Al₈ oxynitride with 52% N", "family": "silicate glasses and oxynitrides", "design": {"base": "Si", "second": "Y", "second_percent": 17, "third": "Al", "third_percent": 8, "fourth": null, "fourth_percent": 0, "nitrogen": 52}, "nominal_atomic_percent": {"Al": 3.22, "N": 31.1, "O": 28.71, "Si": 30.14, "Y": 6.83}, "method": "One cell of this glass, which learned potentials quenched from the melt and DFT then relaxed. One cell's values scatter about the glass's. Springs kept the hot anions from pairing. So fast a quench leaves more disorder than a real glass has, and the composition may really crystallise or unmix. VASP then calculated the cells in r²SCAN+rVV10 at one k-point, without spin. A cell counts as relaxed if no force is over 0.15 eV/Å. A learned potential proposes how the ions follow a strain or a field, and directions in which it slides are pinned. That can leave one cell's modulus a fifth too high. The moduli are Voigt's averages, an upper bound. Neighbours are counted within 1.32 times the cation's usual distance to its three nearest anions, and their means are over the cations. The mean bond length averages each kind of bond's median. The formation energy is from the elements' crystals and molecules, whose runs had their own cutoff and k-meshes, with no correction. The electrons' responses are plain r²SCAN's. The spectrum is of independent electrons on a finer mesh, with the empty bands raised by HSE06's shift. Tauc's line is fitted where α is 30,000 to 200,000 per cm, and no gap is given where it ends well below the cells' lowest transitions. The index is at 633 nm, from ε∞ in a finite field, with that spectrum's dispersion.", "check_against_measurements": {"summary": "Against measurements on dense films and bulk glasses of oxides and oxynitrides, this method's mean error, and its root-mean-square error in a change, were: density 1% low and 5% (45 cases); Young's modulus 18% low and 21% (29 cases); index 1% high and 3% (34 cases); dielectric constant κ 3% low and 37% (76 cases); Tauc gap 13% low and 23% (31 cases, and 1 with no value). Over amorphous materials of all sorts, they were 1% high and 2% for 50 bond lengths, and 1% high and 13% for 53 coordination numbers. No formation energy or thermal conductivity was compared.", "properties": {"density": {"bar": "met", "least_change_taken_as_resolved": "12%"}, "Young's modulus": {"bar": "missed, with an error in a change of 21% (23% among films), against a bar of 11% and 64% for predicting no change", "least_change_taken_as_resolved": "26%"}, "refractive index": {"bar": "missed, with an error in a change of 4.1% among films, against a bar of 3.5% and 19% for predicting no change", "least_change_taken_as_resolved": "7%"}, "dielectric constant κ": {"bar": "missed, with an error in a change of 37% (45% among films), against a bar of 15% and 90% for predicting no change", "least_change_taken_as_resolved": "45%"}, "Tauc gap": {"bar": "missed, with an error in a change of 23%, against a bar of 9% and 39% for predicting no change", "least_change_taken_as_resolved": "26%"}, "mean bond length": {"bar": "missed, with an error in a change of 2.7% among films, against a bar of 2% and 22% for predicting no change", "least_change_taken_as_resolved": "4%"}, "mean coordination number": {"bar": "missed, with an error in a change of 13% (15% among films), against a bar of 10% and 69% for predicting no change", "least_change_taken_as_resolved": "17%"}}}, "atoms_in_the_cell": {"Al": 4, "N": 30, "O": 28, "Si": 29, "Y": 6}, "density_g_per_cm3": 3.214, "youngs_modulus_gpa": 130.091, "mean_coordination": 4.333, "mean_bond_length_angstrom": 1.852, "formation_energy_ev_per_atom": -2.056, "static_dielectric_constant": 8.731, "refractive_index": 1.86, "tauc_gap_ev": 4.567, "bulk_modulus_gpa": 92.82, "shear_modulus_gpa": 51.362, "electronic_dielectric_constant": 3.373, "hse06_gap_between_levels_at_gamma_ev": 4.045, "failures": [], "structure_from_the_learned_potential": {"cubic_cell_side_angstrom": 10.637, "positions_angstrom": {"Al": [[6.988, 1.542, 0.529], [5.454, 0.387, 5.738], [8.2, 6.751, 7.509], [9.899, 3.752, 7.261]], "N": [[0.435, 3.951, 5.958], [2.83, 8.183, 4.045], [5.835, 6.582, 5.021], [1.467, 6.222, 2.676], [0.072, 8.499, 10.051], [4.777, 4.901, 6.472], [6.979, 4.055, 9.214], [4.906, 8.831, 9.908], [0.063, 8.598, 3.08], [7.36, 2.154, 2.279], [3.671, 7.437, 6.74], [2.504, 5.083, 7.989], [1.393, 6.413, 5.584], [9.05, 5.368, 6.565], [9.942, 0.933, 2.887], [1.678, 1.626, 1.513], [1.532, 2.772, 3.806], [7.332, 7.752, 0.256], [0.68, 5.617, 10.246], [7.528, 5.068, 0.946], [6.609, 10.362, 0.752], [8.49, 9.937, 9.367], [3.303, 1.089, 10.103], [1.639, 9.462, 1.358], [9.74, 6.975, 1.396], [4.358, 3.019, 8.531], [5.899, 3.991, 3.916], [9.801, 5.846, 4.05], [1.609, 10.627, 3.957], [8.138, 9.515, 4.058]], "O": [[2.261, 9.701, 6.324], [9.177, 9.551, 1.361], [3.979, 10.523, 1.644], [7.5, 0.212, 6.3], [6.39, 6.95, 7.724], [8.32, 8.342, 6.65], [0.6, 0.116, 8.582], [7.921, 2.55, 4.839], [6.41, 2.387, 6.946], [4.852, 9.432, 5.223], [6.358, 1.481, 9.44], [10.163, 10.011, 5.805], [5.66, 1.265, 4.31], [2.505, 3.728, 10.363], [5.094, 3.342, 0.434], [1.009, 7.248, 8.033], [5.128, 8.155, 1.622], [1.131, 1.368, 6.192], [0.253, 3.57, 8.75], [9.169, 6.534, 8.979], [9.967, 3.485, 1.777], [3.515, 5.39, 4.043], [7.475, 6.874, 2.864], [5.202, 5.961, 10.485], [9.007, 2.261, 7.295], [8.757, 1.88, 0.288], [4.72, 0.278, 7.295], [2.967, 2.895, 6.32]], "Si": [[3.822, 2.717, 10.147], [3.66, 4.011, 7.326], [5.234, 6.569, 6.652], [8.049, 6.619, 1.353], [2.549, 0.38, 0.881], [2.162, 6.555, 7.116], [8.585, 9.57, 5.676], [7.911, 9.368, 0.242], [10.513, 5.488, 5.52], [3.413, 8.704, 5.598], [7.831, 1.907, 6.319], [9.051, 2.121, 1.925], [1.041, 1.358, 3.032], [10.143, 9.846, 9.218], [6.099, 2.824, 8.506], [1.746, 9.167, 3.079], [0.077, 6.925, 9.37], [6.208, 4.637, 10.619], [6.58, 2.477, 3.74], [1.503, 4.547, 9.287], [0.065, 8.559, 1.117], [1.036, 10.529, 5.539], [5.035, 9.655, 0.796], [2.31, 6.498, 4.086], [10.518, 6.756, 2.89], [1.523, 2.844, 5.445], [4.948, 5.056, 4.731], [5.618, 7.503, 0.079], [9.413, 9.915, 3.04]], "Y": [[6.251, 10.049, 8.6], [9.187, 4.217, 10.336], [7.748, 5.28, 4.441], [1.47, 4.023, 1.889], [6.124, 8.335, 3.616], [2.683, 0.848, 7.966]]}}, "structure_relaxed_by_dft": {"cubic_cell_side_angstrom": 10.629, "positions_angstrom": {"Al": [[6.997, 1.53, 0.522], [5.466, 0.382, 5.732], [8.193, 6.748, 7.513], [9.874, 3.752, 7.26]], "N": [[0.417, 3.949, 5.954], [2.829, 8.177, 4.045], [5.824, 6.578, 5.012], [1.453, 6.222, 2.682], [0.06, 8.504, 10.043], [4.785, 4.892, 6.464], [6.973, 4.032, 9.211], [4.886, 8.825, 9.909], [0.06, 8.597, 3.058], [7.363, 2.15, 2.272], [3.668, 7.43, 6.735], [2.516, 5.089, 7.991], [1.395, 6.4, 5.586], [9.038, 5.369, 6.568], [9.945, 0.938, 2.873], [1.701, 1.636, 1.52], [1.541, 2.776, 3.812], [7.314, 7.743, 0.255], [0.703, 5.628, 10.252], [7.517, 5.055, 0.953], [6.607, 10.349, 0.775], [8.479, 9.929, 9.353], [3.299, 1.07, 10.091], [1.632, 9.47, 1.349], [9.727, 6.963, 1.391], [4.353, 3.005, 8.529], [5.882, 3.99, 3.878], [9.78, 5.87, 4.064], [1.609, 10.619, 3.956], [8.137, 9.509, 4.046]], "O": [[2.269, 9.695, 6.318], [9.167, 9.548, 1.356], [3.981, 10.521, 1.653], [7.488, 0.212, 6.271], [6.384, 6.956, 7.724], [8.295, 8.345, 6.655], [0.611, 0.117, 8.559], [7.906, 2.56, 4.831], [6.398, 2.373, 6.938], [4.872, 9.413, 5.227], [6.357, 1.452, 9.429], [10.16, 9.988, 5.806], [5.643, 1.27, 4.307], [2.497, 3.712, 10.344], [5.081, 3.332, 0.442], [1.0, 7.245, 8.024], [5.106, 8.136, 1.623], [1.115, 1.37, 6.184], [0.252, 3.58, 8.742], [9.164, 6.531, 8.981], [9.979, 3.495, 1.791], [3.503, 5.378, 4.04], [7.463, 6.862, 2.859], [5.194, 5.945, 10.476], [9.0, 2.249, 7.287], [8.761, 1.899, 0.283], [4.723, 0.275, 7.29], [2.951, 2.894, 6.336]], "Si": [[3.813, 2.698, 10.146], [3.667, 4.011, 7.328], [5.229, 6.564, 6.647], [8.039, 6.609, 1.344], [2.551, 0.38, 0.881], [2.162, 6.555, 7.114], [8.579, 9.562, 5.666], [7.9, 9.358, 0.239], [10.5, 5.489, 5.523], [3.423, 8.698, 5.592], [7.823, 1.907, 6.308], [9.053, 2.13, 1.928], [1.052, 1.366, 3.035], [10.13, 9.849, 9.196], [6.094, 2.799, 8.505], [1.752, 9.164, 3.068], [0.083, 6.928, 9.373], [6.203, 4.62, 10.614], [6.563, 2.477, 3.72], [1.504, 4.555, 9.28], [0.066, 8.552, 1.116], [1.039, 10.519, 5.538], [5.03, 9.649, 0.799], [2.304, 6.493, 4.087], [10.499, 6.755, 2.889], [1.513, 2.847, 5.451], [4.943, 5.046, 4.719], [5.595, 7.491, 0.074], [9.413, 9.916, 3.034]], "Y": [[6.249, 9.995, 8.573], [9.187, 4.222, 10.344], [7.741, 5.267, 4.434], [1.503, 4.028, 1.892], [6.129, 8.329, 3.598], [2.696, 0.863, 7.95]]}}, "run_times": ["melt and quench on the learned potential PET-MAD-S 1.6 (with VASP's single points, to correct its pressure), 6 runs (97 to 102 atoms): 4,392 to 5,096 s each on 4 vCPUs (AMD EPYC, Intel Xeon).", "r²SCAN+rVV10 relaxation in VASP, 6 runs (97 to 102 atoms): 198 to 1,526 s each on 16 vCPUs (AMD EPYC).", "r²SCAN response to a field in VASP, 4 runs (97 to 102 atoms): 930 to 1,464 s each on 16 vCPUs (AMD EPYC, Intel Xeon).", "r²SCAN+rVV10 force constants in VASP, 4 runs (97 to 102 atoms): 438 to 733 s each on 16 vCPUs (AMD EPYC).", "r²SCAN+rVV10 elastic constants in VASP, 6 runs (97 to 102 atoms): 577 to 1,147 s each on 16 vCPUs (AMD EPYC, Intel Xeon).", "HSE06 levels in VASP, 4 runs (97 to 102 atoms): 152 to 263 s each on 16 vCPUs (AMD EPYC).", "r²SCAN optical spectrum in VASP, 4 runs (97 to 102 atoms): 474 to 1,944 s each on 16 vCPUs (AMD EPYC)."]}